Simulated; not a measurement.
{"formula": "Sr2Au3Ga4Al", "space_group": "P-4m2", "property": "Mössbauer parameters", "of": {"nucleus": "197Au"}, "method": {"name": "r²SCAN", "program": "dft", "known_error": "Those of linear gold(I) were 11 to 38% too small, and those of square-planar gold(III) up to 1.9 mm/s off, most of all where the measured one is near zero."}, "notes": ["Spin–orbit coupling is left out, which can move the gradients at and beside Au. In our tests it moved some heavy elements' by next to nothing, and Bi's in Bi₂Se₃ by over half.", "The line was fitted to shifts from −1.47 to +2.45 mm/s, so one outside that range may be further off."], "caution": "Some of these results are doubtful; see the notes after them.", "values": {"sites": {"Au1": {"isomer_shift_mm_per_s": null, "quadrupole_splitting_mm_per_s": -0.33, "Vzz_1e21_V_per_m2": -3.08, "asymmetry": 0, "Vzz_axis": "along c"}, "Au2": {"isomer_shift_mm_per_s": null, "quadrupole_splitting_mm_per_s": -0.57, "Vzz_1e21_V_per_m2": -5.13, "asymmetry": 0.53, "Vzz_axis": "along c (towards a neighbouring Ga)"}}}, "structure": {"cell": {"a": 4.375, "c": 11.037}, "sites": [["Sr", "2g", 0, 0.5, 0.2515], ["Au", "1a", 0, 0, 0], ["Au", "2g", 0, 0.5, 0.6304], ["Ga", "1c", 0.5, 0.5, 0.5], ["Ga", "1d", 0, 0, 0.5], ["Ga", "2g", 0, 0.5, 0.8645], ["Al", "1b", 0.5, 0.5, 0]], "relaxed_in": "r²SCAN", "starting_structure": "a calculated one from the Alexandria database"}, "ground_state": {"method": "r²SCAN", "program": "dft", "energy_above_hull_meV_per_atom": 29, "magnetic_order": "none"}, "notes_on_the_results": {"notes": ["The parameters are for atoms at rest. Velocities are for the γ ray of 77.3 keV. The splitting has the sign of eQVzz, for the ground level's tabulated quadrupole moment Q of +547 mb (Stone, IAEA, INDC(NDS)-0833, 2021). A site's number counts its element's sites in the structure's order.", "At Au1 the isomer shift comes out as +3.08 mm/s.", "At Au1, a coarser mesh of k-points changes the quadrupole splitting by 0.06 mm/s.", "At Au2 the isomer shift comes out as +4.76 mm/s.", "At Au2, a coarser mesh of k-points changes the quadrupole splitting by 0.04 mm/s.", "By Löwdin's projections in the DFT code, Au1's d orbitals hold 9.58 electrons, and dxy + dx²−y² − (dxz + dyz)/2 − dz² is +0.01, with z along the axis of Vzz; Au2's d orbitals hold 9.55 electrons, and dxy + dx²−y² − (dxz + dyz)/2 − dz² is −0.01, with z along the axis of Vzz. These counts move charge from anions to cations, so they compare only between sites with like neighbours, and to about 0.03 electron. A positive imbalance makes Vzz more positive, but uneven p orbitals, which aren't counted, often outweigh it.", "The isomer shift is against a source in Pt, from the density at the nucleus by a straight line that is fitted to the measured shifts of 12 sites. It misses those by nearly a fifth of their range, so the shift isn't given as a value."]}, "run_times": {"this_property": ["r²SCAN single point with electric field gradients (10 atoms, 1,960 k-points): 2.1 min on 4 vCPUs (Intel Xeon).", "r²SCAN single point with electric field gradients on a coarser k-mesh as a check (10 atoms, 864 k-points): 39 s on 4 vCPUs (Intel Xeon).", "r²SCAN single point (10 atoms, 384 k-points): 38 s on 4 vCPUs (AMD EPYC).", "Together these used 14 vCPU-minutes."]}}